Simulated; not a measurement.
{"formula": "Fr2RbScBr6", "space_group": "Fm-3m", "property": "refractive index and optical absorption", "method": {"name": "r²SCAN+rVV10 by independent particles, moved to HSE06's gap, without excitons, local fields, phonons or spin–orbit coupling", "program": "dft", "known_error": "In our tests on 54 crystals with direct gaps over 1.2 eV, it missed the refractive index measured below the gap by 3% on average, while Abbe numbers were about a quarter too high, and absorption near the edge was often only half the measured."}, "notes": ["The onsets rest on HSE06's gap, which is too narrow in such halides, and leave out excitons, which lower a real edge and so take back part of that error. In our tests on five, that gap lay from 1.5 eV under the measured edge of absorption to 0.3 above it.", "The remaining notes are on the crystal's structure and ground state.", "Nearly all the compounds of Fr from which the hull is built are copies of like elements' compounds, so a missing competing phase is likelier than usual.", "The gap of a halide in r²SCAN+rVV10 is typically 25 to 35% too narrow, by our tests."], "caution": "Some of these results are doubtful; see the notes after them.", "values": {"refractive_index_at_long_wavelengths": 1.74, "electronic_permittivity": 3.03, "refractive_index_at_589_nm": 1.78, "abbe_number": 29, "onset_of_direct_absorption_at_1_per_μm_eV": 4.98, "onset_above_band_gap_eV": 0.23, "onset_of_direct_absorption_at_10_per_μm_eV": 5.09, "direct_absorption_at_589_nm_per_μm": 0, "efficiency_of_an_ideal_solar_cell_0.5_μm_thick_by_direct_absorption_percent": 0.0}, "structure": {"cell": {"a": 11.619}, "sites": [["Fr", "8c", 0.25, 0.25, 0.25], ["Rb", "4a", 0, 0, 0], ["Sc", "4b", 0.5, 0.5, 0.5], ["Br", "24e", 0.2734, 0, 0]], "relaxed_in": "r²SCAN+rVV10", "starting_structure": "a guess, made by putting other elements into another crystal's structure, with its cell estimated from like compounds, by learned potentials and a fit to DFT's volumes"}, "ground_state": {"method": "r²SCAN+rVV10", "program": "dft", "energy_above_hull_meV_per_atom": 24, "magnetic_order": "none"}, "notes_on_the_results": {"notes": ["Every transition is moved up by 0.99 eV, which makes the least direct gap 4.76 eV, as in HSE06. That is also its band gap, to within 0.02 eV.", "The transition across r²SCAN+rVV10's least direct gap, at X, is forbidden or nearly so: its Kane energy 2|p|²/m is under 0.01 eV. The first transition at that point whose mean Kane energy is 1 eV or more lies 0.38 eV higher.", "Up to 12 eV, the mean ε₂, smoothed by 0.1 eV, has peaks of 3.4 at 5.5 eV, 3.3 at 6.6 eV, 4.9 at 8.0 eV and 2.8 at 11.3 eV.", "Spin–orbit coupling, which is left out, narrows the least direct gap by 0.07 eV, and may move the onsets by as much."]}, "run_times": {"this_property": ["HSE06 single point with band energies (10 atoms, 16 k-points, bands at 2 k-points): 6 s on 16 vCPUs (AMD EPYC).", "r²SCAN+rVV10 single point with independent-particle optics, 2 runs (10 atoms, 4×4×4 k-mesh): 38 s (1 k-point for the optics, 36 empty bands) and 4.2 min (71 empty bands, k·p interpolation between the k-points) on 4 vCPUs (Intel Xeon).", "Together these used 21 vCPU-minutes."]}}